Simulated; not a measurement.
{"formula": "RuAsO4", "space_group": "I4_1md", "property": "altermagnetism and spin splitting", "method": {"name": "r²SCAN", "program": "The DFT code and BoltzTraP2 26.3.1", "known_error": "Its classing of a given order agreed with a second analysis for all 137 antiferromagnets in our tests, and r²SCAN overstated the largest splitting by 40% in the one metal that we set against photoemission (Yang et al., arXiv:2405.12575)."}, "notes": ["These values belong to the calculated collinear order, which may well not be the real one, and another order would have others.", "The remaining notes are on the crystal's structure and ground state.", "Without a U, r²SCAN can turn an insulating oxide or halide with moments into a metal.", "r²SCAN can give a metal moments that are too large, or that the real one lacks, and can choose the wrong order."], "caution": "Some of these results are doubtful; see the notes after them.", "structure": {"cell": {"a": 6.345, "c": 6.021}, "sites": [["Ru", "4a", 0, 0, 0], ["As", "4a", 0, 0, 0.4878], ["O", "8b", 0, 0.1921, 0.7235], ["O", "8b", 0, 0.191, 0.2558]], "relaxed_in": "r²SCAN", "starting_structure": "a calculated one from the Alexandria database"}, "values": {"is_altermagnet": true, "largest_spin_moment_within_a_sphere_μB": 0.53, "wave_type": "d", "mean_splitting_in_the_top_1_eV_of_filled_states_eV": 0.128, "mean_splitting_in_the_bottom_1_eV_of_empty_states_eV": 0.017, "largest_splitting_in_those_filled_states_eV": 0.491, "largest_spin_polarisation_of_a_current_percent": null, "is_clearly_below_other_sorts_of_order": false, "best_other_order_less_best_altermagnet_meV_per_magnetic_atom": 2.8}, "ground_state": {"method": "r²SCAN", "program": "dft", "energy_above_hull_meV_per_atom": 40, "magnetic_order": "antiferromagnetic"}, "notes_on_the_results": {"notes": ["In the calculated order, spins are opposed in all of the Ru–Ru pairs at 3.51 Å. The real crystal's pattern can be another.", "It is an altermagnet, of d-wave type. No translation or inversion takes one spin's atoms to the other's, but a fourfold screw rotation does. So the two spins' bands are split, with a sign that changes across two surfaces through Γ. Of the orders that were searched, the best that isn't an altermagnet lies within 4 meV per Ru of it, which is too close to rank. That compares the best order of each sort on the structure and k-points of the search's rougher runs, and so leaves out what each gains by relaxing. An order that alternates from cell to cell is no altermagnet. For each of the 3 distinct ways to double the cell, the one that is most like this order was also run, with no atom moved from this order's own relaxed structure. The lowest of those, which alternates across the (101) planes, lies within 4 meV per Ru of it, which is too close to rank. The energy that is given for the best other order counts the lowest of the doubled cells too.", "The splittings leave out spin–orbit coupling, and are between each band and the same band of the other spin at its k-point. A mean splitting is over a mesh of 1,009 k-points that is skewed to keep off the planes where symmetry allows no splitting. The largest splitting found in the top 1 eV of the filled states is 0.49 eV, between −0.60 and −0.11 eV from the Fermi level, at a point near k = (0.52, 0.01, 0.27). Bands are paired in order of energy, which understates a splitting where they cross. By BoltzTraP2, at 300 K and with one relaxation time for both spins, a current is polarised by 2% at most, which is less than the k-mesh resolves. Here k is in the reciprocal axes of the conventional cell.", "The remaining notes are on the crystal's structure and ground state.", "The ground state leaves out spin–orbit coupling, which is strong on Ru, and can change or remove the moments, and with them the order and any gap."]}, "run_times": {"this_property": ["r²SCAN single point with band energies (12 atoms, 9×9×9 k-mesh, bands at 504 k-points, spin-polarised): 38 s on 16 vCPUs (AMD EPYC).", "BoltzTraP2, band interpolation and Boltzmann transport for one spin (12 atoms, 3 bands, 1,000 irreducible k-points): 11 s on 16 vCPUs (AMD EPYC).", "r²SCAN single point (12 atoms, 360 k-points, spin-polarised): 38 s on 4 vCPUs (AMD EPYC).", "r²SCAN single point, 3 runs (24 atoms, 180 k-points, spin-polarised): 22 to 25 s each on 16 vCPUs (AMD EPYC), summing to 70 s.", "Together these used 34 vCPU-minutes."]}}